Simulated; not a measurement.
{"formula": "Pd9InAl2", "space_group": "P4/mmm", "property": "electric field gradients and quadrupole couplings", "method": {"name": "r²SCAN", "program": "our DFT code", "known_error": "In our tests on 74 crystals, 83 quadrupole couplings of various elements lay typically 10% from the measured ones, and within 25% four times in five, though small ones can be far off."}, "notes": ["The gradients are for atoms at rest. Vzz is the tensor's principal value of largest size. A coupling is the size of eQVzz/h, for the isotope's tabulated quadrupole moment Q (Stone, IAEA, INDC(NDS)-0833, 2021). A site's number counts its element's sites in the structure's order.", "Spin–orbit coupling is left out, which can move the gradients at and beside In. In our tests it moved some heavy elements' by next to nothing, and Bi's in Bi₂Se₃ by over half."], "caution": "Some of these results are doubtful; see the notes after them.", "values": {"sites": {"Pd1": {"Vzz_1e21_V_per_m2": -4.93, "asymmetry": 0.0, "isotope": "105Pd", "quadrupole_coupling_size_MHz": 78.7, "highest_NQR_line_MHz": 23.6}, "Pd2": {"Vzz_1e21_V_per_m2": -5.15, "asymmetry": 0.32, "isotope": "105Pd", "quadrupole_coupling_size_MHz": 82.2, "highest_NQR_line_MHz": 24.2}, "Pd3": {"Vzz_1e21_V_per_m2": -3.8, "asymmetry": 0.0, "isotope": "105Pd", "quadrupole_coupling_size_MHz": 60.6, "highest_NQR_line_MHz": 18.2}, "Pd4": {"Vzz_1e21_V_per_m2": -4.32, "asymmetry": 0.07, "isotope": "105Pd", "quadrupole_coupling_size_MHz": 68.9, "highest_NQR_line_MHz": 20.6}, "In": {"Vzz_1e21_V_per_m2": 1.57, "asymmetry": 0.0, "isotope": "115In", "quadrupole_coupling_size_MHz": 29.3, "highest_NQR_line_MHz": 4.88}, "Al": {"Vzz_1e21_V_per_m2": -0.13, "asymmetry": 0.0, "Vzz_axis": "along c", "isotope": "27Al", "quadrupole_coupling_size_MHz": 0.469, "highest_NQR_line_MHz": 0.141}}}, "structure": {"cell": {"a": 3.923, "c": 11.699}, "sites": [["Pd", "1a", 0, 0, 0], ["Pd", "2e", 0, 0.5, 0.5], ["Pd", "2g", 0, 0, 0.3387], ["Pd", "4i", 0, 0.5, 0.1772], ["In", "1c", 0.5, 0.5, 0], ["Al", "2h", 0.5, 0.5, 0.3367]], "relaxed_in": "r²SCAN", "starting_structure": "a calculated one from the Alexandria database"}, "ground_state": {"method": "r²SCAN", "program": "our DFT code", "energy_above_hull_meV_per_atom": 45, "magnetic_order": "none"}, "notes_on_the_results": {"notes": ["At Al, a coarser mesh of k-points changes the gradient by 5%.", "By Löwdin's projections, Al's p orbital along the axis of Vzz holds 0.68 electrons, and the two across it 0.68 each on average. These counts move charge from anions to cations, so they compare only between sites with like neighbours, and to about 0.03 electron. In our tests an imbalance of under 0.2 electron followed the gradient poorly.", "The gradient at Pd1, Pd2, Pd3 and Pd4 is what is left of large parts that cancel. In our repeats of gradients over 0.3 × 10²¹ V/m² that passed our other checks, our DFT code's and VASP's sizes differed by over a quarter at 3 of 36 sites of Pd and 12 of 55 of Pt.", "At Pd1, Pd2, Pd3, Pd4 and In, a coarser mesh of k-points may change the gradient by up to a quarter, or by 0.04 × 10²¹ V/m² where it is small."]}, "run_times": {"this_property": ["Our DFT code, r²SCAN single point with electric field gradients (12 atoms, 1,024 k-points): 11 s on 16 vCPUs (AMD EPYC).", "Our DFT code, r²SCAN single point with electric field gradients (12 atoms, 486 k-points): 26 s on 4 vCPUs (AMD EPYC).", "Our DFT code, r²SCAN single point (12 atoms, 486 k-points): 36 s on 4 vCPUs (AMD EPYC).", "Together these used 7.1 vCPU-minutes."]}}